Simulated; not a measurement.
{"formula": "Na2Cu2MnS4", "space_group": "C2/m", "property": "band gap", "method": {"name": "HSE06, without phonons or spin–orbit coupling", "program": "dft", "known_error": "In our tests HSE06 left no gap in two magnets that are measured to have one of about 1 eV or more."}, "notes": ["The calculation keeps the crystal's symmetry, so it could miss a gap that needs orbitals or charges to order, or atoms to pair.", "The remaining notes are on the crystal's structure and ground state.", "r²SCAN can give a metal moments that are too large, or that the real one lacks, and can choose the wrong order."], "caution": "The crystal's structure or ground state is in some doubt; see the notes after the results.", "values": {"band_gap_eV": 0.0}, "structure": {"cell": {"a": 14.225, "b": 3.542, "c": 6.842, "beta": 111.16}, "sites": [["Na", "4i", 0.133, 0, 0.5423], ["Cu", "4i", 0.3179, 0, 0.0143], ["Mn", "2a", 0, 0, 0], ["S", "4i", 0.2108, 0, 0.2087], ["S", "4i", 0.4857, 0, 0.2252]], "relaxed_in": "r²SCAN", "starting_structure": "a calculated one from the Alexandria database"}, "ground_state": {"method": "r²SCAN", "program": "dft", "energy_above_hull_meV_per_atom": 43, "band_gap_eV": 0.0, "magnetic_order": "antiferromagnetic"}, "notes_on_the_results": {"notes": ["The remaining notes are on the crystal's structure and ground state.", "Against the structure on which the magnetic orders were first compared, the lowest one's relaxation strains the crystal by up to 1.0%."]}, "run_times": {"this_property": ["HSE06 single point with band energies, 2 runs (18 atoms, 4×4×4 k-mesh, bands at 10 k-points, spin-polarised): 91 s to 1.9 min each on 32 vCPUs (Intel Xeon).", "PBEsol+U single point, 2 runs (18 atoms, 8 k-points, spin-polarised): 9 to 10 s each on 4 vCPUs (Intel Xeon).", "PBEsol+U search for the lowest filling of the orbitals (18 atoms, 8 k-points, spin-polarised, light settings): 9 s on 4 vCPUs (Intel Xeon).", "Together these used 1.8 vCPU-hours."]}}